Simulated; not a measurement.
{"property": "capture of carriers at a defect's level", "host": "Hf₀.₅Zr₀.₅O₂ in hafnia's polar orthorhombic form, with Hf and Zr in alternate (001) planes", "formula": "HfZrO4", "space_group": "Pc", "defect": "N on a site of O", "symbol": "N_O", "level": "(+3/+2)", "series": ["Capture at the levels of N_O in Hf₀.₅Zr₀.₅O₂ in hafnia's polar orthorhombic form, with Hf and Zr in alternate (001) planes", "Capture at the (+3/+2) level of N_O in Hf₀.₅Zr₀.₅O₂ in hafnia's polar orthorhombic form, with Hf and Zr in alternate (001) planes, alone and with a neighbouring defect", "Capture at the (+3/+2) level of defects on a site of O in Hf₀.₅Zr₀.₅O₂ in hafnia's polar orthorhombic form, with Hf and Zr in alternate (001) planes", "Capture at the (+3/+2) level of N on an anion's site, in several hosts"], "method": "Every value is calculated by DFT, and not measured, in our plane-wave PAW DFT code. Each is under its method's name: the screened hybrid HSE06; DD-r²SCAN, which is r²SCAN with a share of 1/ε∞ = 0.205 of unscreened exact exchange; the middle-range hybrid HISS; or plain r²SCAN, whose gap is too narrow. The cell has 144 sites, on r²SCAN's lattice, with one mean-value k-point and smooth cutoffs centred on 510 eV (HSE06 and HISS) and 540 eV (DD-r²SCAN and r²SCAN). Each charge's start came from a search of many sites, shapes and spins in r²SCAN and HSE06, on an earlier build. HSE06 relaxed those starts. To find two states that a downhill path joins, one charge's structure is then given the other charge and relaxed. Each method relaxed both states at those spins, and followed each along the line through the minima, with closed shells kept unpolarised. Lower electronic states were searched for at both minima's structures, and not at the other points. The points take a looser SCF tolerance than the default, which moved a test's energy by under 0.2 meV. Where the carrier leaves its orbital on the defect, the difference of the two curves is extended as a straight line. Levels have Kumagai and Oba's correction (Phys. Rev. B 89, 195205), and count from that method's own band edges. The ions beyond the cell are added, as a second vibration that a point charge displaces, to the relaxation energies, Huang–Rhys factors, light, barriers and cross-sections. Cross-sections follow Alkauskas, Yan and Van de Walle (Phys. Rev. B 90, 075202), on each method's anharmonic curves. All take HSE06's electron–phonon coupling with the bands within 26 meV of the edge, uncorrected for the cell's charge, and a point charge's Sommerfeld factor at HSE06's harmonic mean mass. That analysis is by our own code. There is no spin–orbit coupling, dispersion term, vibrational entropy or narrowing of the gap by vibrations.", "lab_check": {"result": "This kind missed most of the marks that were set before it was compared with measurements. Only its levels passed. The figures are HSE06's, mostly for Si, Ge and GaN, and no gate oxide or silicon nitride was checked.", "levels": "Passed in HSE06 and DD-r²SCAN, and missed in the other two. 55 of 57 were found, and missed by 0.13 eV on average (10% of the gap), and by up to 0.67. DD-r²SCAN's missed by 0.13, HISS's by 0.18 and r²SCAN's by 0.28. Differences within a host missed by 0.14 eV, which is 90% of their mean size, though those over 0.2 eV had the right sign in 93% of pairs. The only three in oxides (Ga₂O₃ and ZnO) were all about 0.4 eV too shallow (34 to 71% of their depth). HSE06's gaps of GaN and AlN are 8% too narrow, and the other hybrids' 5 to 16% too wide. Oxides' gaps may be further off.", "relaxation_energies": "Missed. 20 were too large by 0.17 eV on average (53% of the measured mean), as an offset and not a factor, and the other hybrids' were larger still. In GaN about 0.07 eV of that comes from how the measured ones are defined. Changes within a host were good to 28%, and those over 0.1 eV had the right sign in 96% of pairs. Ten phonon energies were 37% too low, largely as they leave out the ions beyond the cell.", "light": "Missed. All 16 energies were too low, by 0.45 eV on average (17%; DD-r²SCAN's missed by 12% and HISS's by 11%) and by up to 1.3 in ZnO, though changes over 0.2 eV within a host all had the right sign. Ten widths in GaN were within 11% on average, but their order was unreliable.", "cross_sections": "Missed badly. 30 of 44 got a value. The 16 that release under three times their relaxation energy were off by a median factor of 10, and by up to 10⁵. The other 14 were off by a median factor of about 6,000, and by up to 10¹⁰ or more, nearly all too low, as were all 7 at attractive centres.", "barriers": "Missed. The cross-sections' own had a value for only 11, which missed by 0.02 eV on average, or as much as their size. Of the 16 classical barriers on the curves, 8 were under 0.1 eV, and the rest were 0.12 to 2.3 eV. So a high barrier or a small cross-section here doesn't show that the real capture is slow."}, "known_error": "A random sample, of 69 levels of 25 defects, was repeated in HSE06 in a cell about twice as large, at one k-point. In gaps over 2 eV the levels moved by 0.3% of the gap on average, the relaxation energies by 1.5% of their mean and the barriers by 5% of theirs. In narrower gaps those were 1.3%, 7% and 27%, the last mostly in a few cases. Cross-sections typically moved under twofold, but at worst by over 10⁵ (in Ge). By the later, fuller set of those repeats, about one in nine distances between the minima, and one in seven Huang–Rhys factors, moved by 10% or more. Searching 26 crossings in all coordinates changed their barriers by about 20% of their mean, and lowered 5 by over 0.1 eV. In a small cell, VASP's HSE06 repeated 172 sums of the two relaxation energies to 0.3% of their mean in the wider gaps, and to 0.5% in the narrower. In one more it ended in another electronic state, and was 55% higher. A barrier that rests on an extended curve is rough. Searching 61 defects again, with three times the random moves, found a lower state at 7 of their 183 stable charges (4%).", "definitions": "Q is the mass-weighted distance along the straight line from the higher charge's minimum (x = 0) to the lower's (x = 1). A charge's relaxation energy is its energy at the other's structure above its own minimum. Its phonon energy is from the cell's curvature along Q about that minimum, and its Huang–Rhys factor counts the phonons in its relaxation. A barrier on the curves is the least classical energy at which the two states meet, with the carrier at its band's edge. Tunnelling or a crossing off the line can make a real activation energy far lower, and a repulsive centre's field adds to it. Marcus's is (released − λ)²/4λ, for the mean relaxation energy λ, where the two are within twofold. A capture is inverted if it releases more than the final charge's relaxation energy. Light's energies are vertical ones, between the level and that band's edge. They're given where they lie in the gap and both charges keep the carrier on the defect, and don't show that it glows. A width is at half height, for a Gaussian. It takes one vibration along the line for all those in the cell, and so is narrower than they would give wherever soft and stiff ones both take part. A cross-section is for direct capture by many phonons alone, into one final structure, and is the coefficient over √(3kT/m), with the density-of-states mass. It leaves out capture through excited or hydrogen-like states, other vibrations, Auger capture and light, so a real one can be far larger. The carrier is taken to be in its band, though many oxides trap holes by themselves. A host's atom between the sites, with an empty site beside it, has sometimes just swung aside by about 1 Å, with its bonds whole. A small v is a vacancy.", "notes_with_values_in_HSE06_unless_they_name_another_method": ["In this host HSE06 traps a hole with no defect, about 0.35 eV from its band's edge. So a defect binds one only by as much as its level is deeper than that.", "Some of these results are doubtful; see the notes after them."], "band_gap_eV": {"HSE06": 5.62, "DD-r²SCAN": 6.33, "HISS": 6.49, "r²SCAN": 4.47}, "level_above_valence_band_eV": {"HSE06": 1.75, "DD-r²SCAN": 1.89, "HISS": 2.21, "r²SCAN": 0.82}, "distance_between_the_minima_u½Å": {"HSE06": 5.29, "DD-r²SCAN": 5.27, "HISS": 5.28, "r²SCAN": 5.24}, "longest_move_of_an_atom_Å": {"HSE06": 0.65, "DD-r²SCAN": 0.66, "HISS": 0.65, "r²SCAN": 0.68}, "part_of_each_relaxation_energy_from_ions_beyond_the_cell_eV": 0.29, "states": [{"charge": 3, "net_spin_μB": 0, "structure_in_HSE06": "One N lies between the sites, with 2 O at 1.42 to 1.43 Å, 1 Zr at 2.17 Å and 2 Hf at 2.19 to 2.78 Å. A 3-fold site of O is empty, 1.42 Å from the N.", "relaxation_is_a_rough_one_from_an_extended_curve_in": "r²SCAN", "relaxation_energy_eV": {"HSE06": 2.37, "DD-r²SCAN": 2.39, "HISS": 2.72, "r²SCAN": 1.81}, "phonon_energy_meV": {"HSE06": 73, "DD-r²SCAN": 72, "HISS": 79, "r²SCAN": 65}, "Huang_Rhys_factor": {"HSE06": 32.0, "DD-r²SCAN": 33.0, "HISS": 34.0, "r²SCAN": 27.0}}, {"charge": 2, "net_spin_μB": 1, "structure_in_HSE06": "One N lies 0.96 Å from a 3-fold site of O, with 1 O at 1.37 Å, 1 Zr at 2.11 Å and 1 Hf at 2.20 Å.", "relaxation_energy_eV": {"HSE06": 3.52, "DD-r²SCAN": 3.77, "HISS": 3.87, "r²SCAN": 3.41}, "phonon_energy_meV": {"HSE06": 35, "DD-r²SCAN": 35, "HISS": 36, "r²SCAN": 33}, "Huang_Rhys_factor": {"HSE06": 97.0, "DD-r²SCAN": 100.0, "HISS": 100.0, "r²SCAN": 98.0}}], "electron_capture": {"reaction": "N_O(+3) + e⁻ → N_O(+2)", "centre": "attractive", "energy_released_eV": {"HSE06": 3.87, "DD-r²SCAN": 4.44, "HISS": 4.29, "r²SCAN": 3.65}, "barrier_rests_on_an_extended_curve_in": "HSE06, DD-r²SCAN, HISS and r²SCAN", "barrier_on_the_curves_eV": {"HSE06": 0.0, "DD-r²SCAN": 0.0, "HISS": 0.01, "r²SCAN": 0.0}, "Marcus's_barrier_eV": {"HSE06": 0.07, "DD-r²SCAN": 0.15, "HISS": 0.07, "r²SCAN": 0.1}, "emitted_light_eV": {"HSE06": 0.35, "DD-r²SCAN": 0.67, "HISS": 0.41, "r²SCAN": 0.24}, "doubts_on_the_cross_section": "A value over 2.4e-14 cm² passes what s-wave scattering allows at 300 K, so it only shows that the capture is very fast.", "direct_multiphonon_cross_section_at_300_K_cm²": {"HSE06": 1.5e-12, "DD-r²SCAN": 1.3e-12, "HISS": 1.3e-12, "r²SCAN": 1.4e-12}, "its_range_among_the_hybrids_in_decades": 0.1, "in_HSE06": {"coupling_eV_per_u½Å": 0.031, "coupling_taken_at": "N_O(+2)", "Sommerfeld_factor_at_300_K": 28.0, "coefficient_at_300_K_cm³_per_s": 1.3e-05, "cross_section_cm²": {"150 K": 3.2e-12, "450 K": 9.1e-13}, "its_activation_energy_near_300_K_eV": -0.03}}, "hole_capture": {"reaction": "N_O(+2) + h⁺ → N_O(+3)", "centre": "repulsive", "energy_released_eV": {"HSE06": 1.75, "DD-r²SCAN": 1.89, "HISS": 2.21, "r²SCAN": 0.82}, "Marcus's_barrier_eV": {"HSE06": 0.12, "DD-r²SCAN": 0.11, "HISS": 0.09, "r²SCAN": 0.31}, "absorbed_light_that_frees_the_carrier_eV": {"HSE06": 5.27, "DD-r²SCAN": 5.66, "HISS": 6.08, "r²SCAN": 4.22}, "doubts_on_the_cross_section": "In HSE06, DD-r²SCAN and HISS the curves cross close to the minimum at which the coupling was taken, where a coupling that is linear in the move vanishes, so the cross-section may be off tenfold or more, mostly by being too small.", "direct_multiphonon_cross_section_at_300_K_cm²": {"HSE06": 8.4e-20, "DD-r²SCAN": 3.1e-19, "HISS": 3.2e-19, "r²SCAN": 1e-23}, "its_range_among_the_hybrids_in_decades": 0.6, "in_HSE06": {"coupling_eV_per_u½Å": 0.099, "coupling_taken_at": "N_O(+2)", "Sommerfeld_factor_at_300_K": 0.00048, "coefficient_at_300_K_cm³_per_s": 6.2e-13, "cross_section_cm²": {"150 K": 6.1e-22, "450 K": 8.9e-19}, "its_activation_energy_near_300_K_eV": 0.17}}, "agreement_between_methods": {"the_level_lies": {"in the gap's lower half": "HSE06, DD-r²SCAN, HISS and r²SCAN"}, "the_lower_barrier_on_the_curves_is": {"the electron's": "HSE06, DD-r²SCAN, HISS and r²SCAN"}, "the_electron's_capture_is": {"inverted": "HSE06, DD-r²SCAN, HISS and r²SCAN"}, "the_hole's_capture_is": {"not inverted": "HSE06, DD-r²SCAN, HISS and r²SCAN"}, "range_of_λ_among_the_hybrids_as_percent_of_its_mean": 11}, "atoms_in_HSE06": {"orbital_that_takes_the_carrier": "By Löwdin's projections at x = 0.5 and one k-point, which can make like atoms differ, it has 50% on N1 (mostly p), 23% on O1 (mostly p) and 8% on O2 (mostly p), and 1% on the half of the atoms that is furthest from the defect.", "bonds_and_near_distances_that_change_most_Å_from_+3_to_+2": ["O1–N1 1.423 → 2.549", "O1–Zr3 2.622 → 2.110", "Hf2–N1 2.780 → 3.219", "O2–Hf1 3.159 → 2.967", "Zr3–O9 2.139 → 2.259", "Hf1–O3 2.100 → 2.214"], "columns": "atom | place at x = 0, in Å from the defect's middle | move to x = 1, in Å | moments at x = 0 and 1, in μB | Bader charges likewise", "nearest_atoms": ["N1 | -0.55 0.26 -0.37 | 0.18 -0.32 0.54 | 0.00 0.65 | -0.27 -0.51", "O1 | -0.83 0.45 -1.75 | -0.10 -0.04 -0.53 | 0.00 0.03 | -0.91 -1.35", "O2 | -1.84 0.30 0.25 | 0.14 -0.06 0.06 | 0.00 0.15 | -0.94 -0.90", "Zr1 | -0.30 1.71 1.23 | 0.05 0.01 0.06 | 0.00 0.03 | 2.67 2.66", "Hf1 | 0.03 -1.49 -1.57 | -0.09 0.16 -0.04 | 0.00 0.01 | 2.72 2.75", "O3 | 1.29 -2.40 -0.16 | -0.02 0.02 -0.03 | 0.00 0.01 | -1.40 -1.39", "Zr2 | 2.50 -1.31 1.18 | -0.03 0.00 -0.02 | 0.00 0.01 | 2.72 2.72", "O4 | 1.67 -0.14 2.72 | 0.01 0.00 0.03 | 0.00 0.01 | -1.39 -1.39", "O5 | 3.08 0.41 0.33 | 0.00 0.01 0.01 | 0.00 0.00 | -1.37 -1.37", "O6 | -1.33 -2.30 -0.18 | -0.04 -0.02 -0.04 | 0.00 0.01 | -1.37 -1.37", "O7 | -1.42 2.84 -0.17 | 0.05 -0.07 0.00 | 0.00 0.00 | -1.38 -1.39", "O8 | 1.69 -0.27 -2.14 | 0.01 0.04 -0.02 | 0.00 0.00 | -1.38 -1.38", "Hf2 | -2.74 1.55 -1.49 | 0.13 -0.05 -0.05 | 0.00 0.02 | 2.78 2.78", "Zr3 | -0.23 1.52 -4.07 | -0.06 -0.08 0.07 | 0.00 0.00 | 2.73 2.75", "O9 | 1.30 2.44 -5.25 | 0.01 0.00 0.01 | 0.00 0.00 | -1.38 -1.38"]}, "curves_in_HSE06": {"columns": "x | Q in u½Å | the cell's energy in eV above its own minimum, of N_O(+3) | of N_O(+2). Brackets mark a point that the curve leaves out, as one charge's electrons are changing their state there or before it, and a dash one that wasn't obtained.", "points": ["-0.29 | -1.56 | 2.675 | (6.193)", "-0.24 | -1.25 | 1.451 | (4.943)", "-0.17 | -0.89 | 0.618 | (4.071)", "-0.13 | -0.70 | 0.351 | (3.779)", "0.00 | 0.00 | 0.000 | (3.237)", "0.17 | 0.88 | 0.273 | 2.644", "0.33 | 1.76 | 0.755 | 1.688", "0.50 | 2.65 | 1.200 | 0.932", "0.67 | 3.53 | 1.547 | 0.418", "0.83 | 4.41 | 1.819 | 0.107", "1.00 | 5.29 | 2.081 | 0.000", "1.19 | 6.31 | 2.481 | 0.152", "1.38 | 7.29 | 3.085 | 0.617", "1.56 | 8.26 | (3.988) | 1.421", "1.74 | 9.23 | (5.269) | 2.623"]}, "host_crystal": {"primitive_cell_Å": ["0.0000 5.0511 0.0000", "-0.0077 0.0000 5.0781", "5.2654 0.0000 -0.0080"], "supercell_matrix": [[-2, 1, -1], [1, -2, -1], [-1, -2, 1]], "nearest_image_Å": 12.5, "means_over_directions_in_r²SCAN": {"optical_permittivity": 4.88, "static_permittivity": 23.6, "mean_longitudinal_optical_phonon_meV": 83}, "masses_of_one_band_and_valley_in_HSE06": {"electron": {"density_of_states": 1.8, "harmonic_mean": 1.8}, "hole": {"density_of_states": 2.5, "harmonic_mean": 1.7}}}, "notes_on_the_results": {"notes_with_values_in_HSE06_unless_they_name_another_method": ["In N_O(+3), N has left its site.", "At the other charge's structure N_O(+3) has a lower electronic state than the one whose values are given: by 0.25 eV in HSE06 (net spin 2 μB), 0.41 eV in DD-r²SCAN (net spin 2 μB) and 0.40 eV in HISS (net spin 2 μB).", "This N_O(+2) lies 0.05 eV above the lowest that was found at that charge. The level between the two charges' lowest states is at 1.70 eV from the valence band's edge.", "In HSE06, DD-r²SCAN, HISS and r²SCAN the carrier changes its orbital on the defect between the minima. The curves keep to one orbital, so barriers beyond that change are less sure.", "In HSE06, DD-r²SCAN, HISS and r²SCAN an atom moves by over 0.6 Å, so one straight vibration describes the change only roughly."]}, "run_times": ["HSE06 relaxation and search for lower electronic states in our DFT code, 3 runs (144 atoms): 29 to 43 s each on one H100.", "HSE06 in our DFT code: both charges' relaxations, the points of both curves, and the searches for lower electronic states (144 atoms): 388 s on one H100.", "HSE06 relaxation of the perfect supercell, and band edges in the primitive cell, in our DFT code (144 atoms): 24 s on one H200.", "HSE06 electron–phonon couplings with the band edges in our DFT code (144 atoms): 144 s on one H100.", "DD-r²SCAN in our DFT code: both charges' relaxations, the points of both curves, and the searches for lower electronic states (144 atoms): 409 s on one H100.", "DD-r²SCAN relaxation of the perfect supercell, and band edges in the primitive cell, in our DFT code (144 atoms): 24 s on one H200.", "HISS in our DFT code: both charges' relaxations, the points of both curves, and the searches for lower electronic states (144 atoms): 394 s on one H100.", "HISS relaxation of the perfect supercell, and band edges in the primitive cell, in our DFT code (144 atoms): 34 s on one H200.", "r²SCAN in our DFT code: both charges' relaxations, the points of both curves, and the searches for lower electronic states (144 atoms): 921 s on 32 vCPUs (AMD EPYC).", "r²SCAN relaxation of the perfect supercell, and band edges in the primitive cell, in our DFT code (144 atoms): 17 s on 32 vCPUs (AMD EPYC)."]}